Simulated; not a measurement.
{"formula": "BaZn2(AsO4)2", "space_group": "P2_1/c", "property": "elastic stiffness", "method": {"name": "r²SCAN, from the stresses under strains of about 1% with the atoms relaxed, at 0 K", "program": "dft", "known_error": "In our tests of r²SCAN on semiconductors and insulators without moments, the bulk modulus was typically 6% from the measured one (167 crystals), and the shear modulus 4%, mostly too high (57)."}, "notes": ["The constants are the independent ones, in Voigt's notation, with x along a and y in the plane of a and b.", "The first three moduli are a polycrystal's, as Hill's means of Reuss's and Voigt's bounds, and they give the sound speeds and the Debye temperature. The hydrostatic bulk modulus is a single crystal's, in the limit of zero pressure. The minimum conductivity is Cahill's estimate of what vibrations alone would carry in the same solid fully disordered, at high temperature, and isn't the crystal's.", "An elastically stable crystal can still have unstable vibrations.", "The remaining notes are on the crystal's structure and ground state.", "The gap in r²SCAN is typically 20 to 30% too narrow, by our tests."], "values": {"bulk_modulus_GPa": 54.8, "shear_modulus_GPa": 18.8, "young_modulus_GPa": 50.6, "poisson_ratio": 0.35, "elastically_stable": true, "elastic_constants_GPa": {"C11": 91.6, "C12": 45.8, "C13": 51.6, "C22": 96.3, "C23": 36.3, "C33": 59.8, "C44": 25.7, "C55": 14.8, "C66": 26.3, "C15": -3.9, "C25": -1.5, "C35": 5.0, "C46": -5.6}, "density_g_per_cm3": 4.36, "hydrostatic_bulk_modulus_GPa": 52.4, "bulk_modulus_bounds_GPa": [52.4, 57.2], "shear_modulus_bounds_GPa": [16.6, 21.0], "universal_anisotropy_index": 1.4, "bulk_over_shear_modulus": 2.92, "young_moduli_along_x_y_z_GPa": [40.4, 69.5, 25.8], "linear_compressibilities_along_x_y_z_per_TPa": [0.73, 4.91, 13.4], "longitudinal_sound_speed_km_per_s": 4.28, "transverse_sound_speed_km_per_s": 2.08, "mean_sound_speed_km_per_s": 2.33, "debye_temperature_K": 276, "minimum_lattice_thermal_conductivity_W_per_m_K": 0.74}, "structure": {"cell": {"a": 8.831, "b": 10.027, "c": 9.405, "beta": 91.41}, "sites": [["Ba", "4e", 0.2491, 0.0855, 0.1097], ["Zn", "4e", 0.0804, 0.6857, 0.0568], ["Zn", "4e", 0.4291, 0.0758, 0.7194], ["As", "4e", 0.0598, 0.0861, 0.7431], ["As", "4e", 0.4476, 0.7007, 0.067], ["O", "4e", 0.0093, 0.0638, 0.3076], ["O", "4e", 0.06, 0.1958, 0.6081], ["O", "4e", 0.0547, 0.6308, 0.6226], ["O", "4e", 0.2364, 0.08, 0.8174], ["O", "4e", 0.282, 0.6424, 0.0018], ["O", "4e", 0.4195, 0.1942, 0.5594], ["O", "4e", 0.4383, 0.6381, 0.6206], ["O", "4e", 0.4903, 0.1032, 0.2959]], "relaxed_in": "r²SCAN", "starting_structure": "a measured one from the Crystallography Open Database"}, "ground_state": {"method": "r²SCAN", "program": "dft", "energy_above_hull_meV_per_atom": 0, "magnetic_order": "none"}, "run_times": {"this_property": ["r²SCAN relaxation in a fixed cell for the elastic constants, 9 runs (52 atoms, 24 k-points): from 24 s (3 steps) to 64 s (6 steps) on 16 vCPUs (AMD EPYC), summing to 7.1 min."]}}